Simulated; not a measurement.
{"formula": "YSc2Sb", "space_group": "Cmcm", "property": "altermagnetism and spin splitting", "method": {"name": "r²SCAN+rVV10", "program": "dft", "known_error": "Its classing of a given order agreed with a second analysis for all 137 antiferromagnets in our tests, so it is as sure as the calculated order and structure."}, "notes": ["In the calculated order, spins are opposed in all of the Sc–Sc pairs at 3.26 Å and in none at 3.44 Å. The real crystal's pattern can be another.", "The values leave out spin–orbit coupling."], "caution": "The crystal's structure or ground state is in some doubt; see the notes after the results.", "structure": {"cell": {"a": 4.063, "b": 11.573, "c": 8.802}, "sites": [["Y", "4c", 0, 0.0543, 0.25], ["Sc", "8f", 0, 0.3639, 0.0487], ["Sb", "4c", 0, 0.7626, 0.25]], "relaxed_in": "r²SCAN+rVV10", "starting_structure": "a calculated one from the Alexandria database"}, "values": {"is_altermagnet": false, "largest_spin_moment_within_a_sphere_μB": 0.4, "best_other_order_less_best_altermagnet_meV_per_magnetic_atom": -8.0}, "ground_state": {"method": "r²SCAN+rVV10", "program": "dft", "energy_above_hull_meV_per_atom": 87, "magnetic_order": "antiferromagnetic", "kind_of_order_is_decided_in_this_method": false}, "notes_on_the_results": {"notes": ["It isn't an altermagnet, since a translation takes one spin's atoms to the other's, which makes the two spins' bands the same at every k-point. Of the orders that were searched, the best altermagnet lies 8 meV per Y or Sc atom higher. That compares the best order of each sort on the structure and k-points of the search's rougher runs, and so leaves out what each gains by relaxing.", "The remaining notes are on the crystal's structure and ground state.", "Another structure of this formula, one from Alexandria in space group Cmcm too but with its atoms arranged differently, lies 68 meV per atom below the crystal.", "The magnetic order is undecided, since the lowest states are too close to rank with confidence. DFT often gives a metal weak moments that the real one lacks, so this one's may not be real."]}}